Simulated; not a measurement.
{"formula": "CsRbGa2I8", "space_group": "R-3", "property": "orbital make-up of the electronic states", "method": {"name": "r²SCAN+rVV10, with Löwdin's projections of the states", "program": "our DFT code", "known_error": "In our tests on 61 crystals, our DFT code and VASP agreed within 0.05 eV on a centre and 1 point on a share nine times in ten, but another choice of orbitals often changes a share by 10 to 60% of itself, and typically moves a centre by 0.1 eV, or by 0.3 for an early metal's d and 0.7 for a metal's p."}, "notes": ["Our DFT code projects the states on free atoms' orbitals, made orthogonal by Löwdin's method, and our own script averages over energy, so counts and shares are approximate.", "A shell's centre is the mean energy of the middle 80% of its filled states, over all its element's atoms, and its marks are the means around their 10% and 90% points. Its count includes its share of the bonds, so a formally empty shell has one too.", "Energies are from the valence-band top, and states are counted down to −17 eV. A shell may have gaps between its marks, so its centre is a mean and needn't be a level. Weight in a distant band can pull a mark far out, and the centre too.", "The shares of the highest filled and the lowest empty state are means over any states that are degenerate with them. Those within 0.3 eV can differ, since a flatter band nearby can outweigh that state.", "The rest of the states lies in shells that aren't named, such as most elements' outer s, or in no orbital, as between the atoms. Most metals' empty p shells aren't projected on, so their neighbours' counts and shares take in part of that weight.", "The empty d shell of Cs isn't projected on, so the other atoms' shares take in part of that weight.", "These states are calculated without spin–orbit coupling, which would split Cs 5p, I 5p and Rb 4p.", "The remaining notes are on the crystal's structure and ground state.", "The gap of a halide in r²SCAN+rVV10 is typically 25 to 35% too narrow, by our tests.", "With spin–orbit coupling a gap in r²SCAN+rVV10 is usually too narrow, so it needn't be nearer the real one than the gap without."], "structure": {"cell": {"a": 7.655, "c": 32.082}, "sites": [["Cs", "3a", 0, 0, 0], ["Rb", "3b", 0, 0, 0.5], ["Ga", "6c", 0, 0, 0.2585], ["I", "6c", 0, 0, 0.3379], ["I", "18f", 0.0087, 0.3965, 0.5647]], "relaxed_in": "r²SCAN+rVV10", "starting_structure": "a calculated one from the Alexandria database"}, "values": {"filled_shells": {"Cs 5p": {"electrons_per_atom": 6.0, "centre_eV": -7.17, "lower_mark_eV": -7.2, "upper_mark_eV": -7.2}, "Rb 4p": {"electrons_per_atom": 6.0, "centre_eV": -9.92, "lower_mark_eV": -9.9, "upper_mark_eV": -9.9}, "Ga 4s": {"electrons_per_atom": 1.1, "centre_eV": -6.6, "lower_mark_eV": -12.1, "upper_mark_eV": -5.2}, "Ga 4p": {"electrons_per_atom": 1.8, "centre_eV": null, "lower_mark_eV": null, "upper_mark_eV": -1.8}, "I 5p": {"electrons_per_atom": 5.3, "centre_eV": -1.14, "lower_mark_eV": -3.0, "upper_mark_eV": -0.2}}, "shares_within_0.3_eV_of_the_valence_band_top_percent": {"I 5p": 99, "the rest": 1}, "shares_within_0.3_eV_of_the_conduction_band_bottom_percent": {"I 5p": 48, "Ga 4s": 39, "Ga 4p": 1, "the rest": 12}, "shares_of_the_highest_filled_state_percent": {"I 5p": 99, "the rest": 1}, "shares_of_the_lowest_empty_state_percent": {"I 5p": 39, "Ga 4s": 37, "the rest": 24}}, "ground_state": {"method": "r²SCAN+rVV10", "program": "our DFT code", "energy_above_hull_meV_per_atom": 16, "magnetic_order": "none"}, "notes_on_the_results": {"notes": ["Part of Ga 4p lies far down, among the s bands, which pull its lower mark down to −11.5 eV, and can pull its centre too, which comes out at −4.82 eV, so neither is given as a value.", "The highest energy at which Cs 5p holds most of the states is −7.15 eV, and the next band begins 1.70 eV above that. The highest energy at which Rb 4p holds most of the states is −9.90 eV, and the next band begins 2.65 eV above that."]}, "run_times": {"this_property": ["Our DFT code, r²SCAN+rVV10 single point with density of states (12 atoms, 4×4×4 k-mesh, 9×9×9 k-mesh for the density of states): 81 s on 16 vCPUs (Intel Xeon)."]}}